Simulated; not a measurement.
{"formula": "BaLaCuO3", "space_group": "Cmcm", "property": "electric field gradients and quadrupole couplings", "method": {"name": "r²SCAN", "program": "dft", "known_error": "In our tests on 74 crystals, 83 quadrupole couplings of various elements lay typically 10% from the measured ones, and within 25% four times in five, though small ones can be far off."}, "notes": ["The gradients are for atoms at rest. Vzz is the tensor's principal value of largest size. A coupling is the size of eQVzz/h, for the isotope's tabulated quadrupole moment Q (Stone, IAEA, INDC(NDS)-0833, 2021). A site's number counts its element's sites in the structure's order.", "The remaining notes are on the crystal's structure and ground state.", "r²SCAN binds monovalent Cu in oxides too weakly against divalent Cu and the metal, by about 0.1 eV for each Cu atom in our test against measurement. So it makes Cu₂O unstable against CuO and Cu, though the real one is stable.", "r²SCAN puts Cu's and Ag's filled d levels too high, so such a compound's gap is typically 0.8 to 1.5 eV too narrow, and can close."], "structure": {"cell": {"a": 3.969, "b": 13.533, "c": 8.491}, "sites": [["Ba", "4c", 0, 0.3051, 0.25], ["La", "4a", 0, 0, 0], ["Cu", "4c", 0, 0.6123, 0.25], ["O", "4c", 0, 0.9215, 0.25], ["O", "8f", 0, 0.3862, 0.5395]], "relaxed_in": "r²SCAN", "starting_structure": "a calculated one from the Alexandria database"}, "values": {"sites": {"Ba": {"Vzz_1e21_V_per_m2": -2.04, "asymmetry": 0.08, "isotope": "137Ba", "quadrupole_coupling_size_MHz": 11.6, "highest_NQR_line_MHz": 5.82}, "La": {"Vzz_1e21_V_per_m2": 20.9, "asymmetry": 0.7, "isotope": "139La", "quadrupole_coupling_size_MHz": 104, "highest_NQR_line_MHz": 21.2}, "Cu": {"Vzz_1e21_V_per_m2": -12.6, "asymmetry": 0.24, "Vzz_axis": "along c (towards a neighbouring O)", "isotope": "63Cu", "quadrupole_coupling_size_MHz": 67.1, "highest_NQR_line_MHz": 33.9}, "O1": {"Vzz_1e21_V_per_m2": -2.03, "asymmetry": 0.55, "isotope": "17O", "quadrupole_coupling_size_MHz": 1.26, "highest_NQR_line_MHz": 0.358}, "O2": {"Vzz_1e21_V_per_m2": 5.21, "asymmetry": 0.05, "isotope": "17O", "quadrupole_coupling_size_MHz": 3.22, "highest_NQR_line_MHz": 0.966}}}, "ground_state": {"method": "r²SCAN", "program": "dft", "energy_above_hull_meV_per_atom": 41, "magnetic_order": "none"}, "notes_on_the_results": {"notes": ["By Löwdin's projections, Cu's d orbitals hold 9.58 electrons, and dxy + dx²−y² − (dxz + dyz)/2 − dz² is +0.32, with z along the axis of Vzz. These counts move charge from anions to cations, so they compare only between sites with like neighbours, and to about 0.03 electron. A positive imbalance makes Vzz more positive, but uneven p orbitals, which aren't counted, often outweigh it."]}, "run_times": {"this_property": ["r²SCAN single point with electric field gradients (12 atoms, 192 k-points): 18 s on 4 vCPUs (AMD EPYC).", "r²SCAN single point (12 atoms, 192 k-points): 27 s on 4 vCPUs (AMD EPYC).", "Together these used 3.0 vCPU-minutes."]}}